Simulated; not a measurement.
{"conductor": "TaN (WC type)", "space_group": "P-6m2 (187)", "shape": "a free-standing (10-10) film whose faces are the two unlike sides of one cut, with the upper ending in Ta", "atoms_in_the_bare_cut's_repeat": "Ta2N2", "nominal_thickness_nm_at_r²SCAN's_lattice": 0.51, "series": ["The (10-10) films of TaN (WC type) whose faces are the two unlike sides of one cut, with the upper ending in Ta"], "about": "The ballistic conductance counts the channels that are open along the current, with the atoms at rest. It's the most that this perfect periodic structure could pass, with ideal contacts, and isn't a resistivity: a real line conducts far less once it's longer than a mean free path, and roughness can scatter its surface's states most.", "method": "Plane-wave PAW DFT in VASP, in r²SCAN, PBEsol, RPBE and PBEsol+SOC, at 450 eV, with the datasets N and Ta_pv, about 15 Å of vacuum and no dipole correction. The structure is r²SCAN's, and in PBEsol and RPBE it's scaled evenly to that method's own bulk volume, without being relaxed again. PBEsol+SOC adds spin–orbit coupling to PBEsol's converged potential, without further self-consistency. The self-consistent run, which gives the work function, has a Gaussian smearing of 0.06 eV, and k-points that span 60 Å or more. In its fixed potential we took the bands and their slopes at 940 k-points in r²SCAN, on a mesh that is 2 times as fine near the Fermi level. Our own script then continued each level linearly across its cell of that mesh, found the chemical potential at 300 K, and averaged the number of open channels over the electrons' energies. The bulk's values are calculated likewise, along the same direction. The nominal thickness is that of a layer that holds the conductor's atoms at the bulk's mean volume for an atom. The excess energy is at 0 K, over as much of the bulk crystal as its atoms make. 1 fΩ m² is 10⁻¹⁵ Ω m², and one quantum is 77.5 µS.", "structure_found_by": "It's a flat cut through the crystal. It keeps r²SCAN's bulk lattice along its plane, in the shortest repeat. PBEsol relaxed all its atoms, both as cut and from a shaken start with no symmetry. The shaken one ended no lower, to within 4 meV, so r²SCAN then relaxed the other. Longer repeats and other packings weren't searched, so it needn't be the lowest form, and a real film might reconstruct or break up. r²SCAN's relaxation has 0.1 eV of smearing, and k-points that span 40 Å or more. With those it also tried a start with parallel moments and one with mixed signs, and larger moments where a start didn't settle. No moment of 0.1 μB stayed that lowers the cell by 3 meV, so the final runs start with no spin.", "tests": "Our sums gave free electrons' exact conductance within 1% in one, two and three dimensions, but they can miscount at a node or a small gap, usually upwards, unless the mesh there is very fine. Several metals' bulk conductances are within about 1% of those that a second code, our DFT code, gave by another method, and CoSi's and CuAl2's within 3%. A finer mesh moved most tested bulks' by at most about 1%. In seven films, of Cu, Ru, Mo, NiAl, MoP, CoSi and NbAs, a cutoff of 600 eV, 5 Å more vacuum, denser k-points or a finer mesh for the bands moved r²SCAN's conductance by at most 1.1%, its excess energy by 0.4% and its work function by 0.03 eV (0.7%). ", "lab_check": "The conductance hasn't been checked against measurements. The work functions missed our check, on 24 clean faces of ten elements, in films of 1.5 nm or more, against Derry, Kern and Worth's recommended values (as arXiv:1902.07811 quotes them). On average r²SCAN's were 0.28 eV (5.9%) off, PBEsol's 0.20 eV (4.2%) and RPBE's 0.41 eV (8.7%), mostly too low, where our mark was 5%. Their changes between faces were 38 to 43% off, against a mark of 35%, though about 89% had the right sign.", "doubts": ["Some of these results are doubtful; see the notes after them."], "results": {"r²SCAN": {"ballistic_conductance_along": {"[0001]": {"in_quanta_of_2e2_over_h_per_nm_of_width": 4.3, "per_area_of_the_cross_section_per_fOhm_m2": 0.654, "the_bulk's_per_fOhm_m2": 0.0236, "over_the_bulk's": 27.7, "quanta_with_the_chemical_potential_shifted_by_eV": {"-0.2": 6.65, "-0.1": 5.21, "+0.1": 4.34, "+0.2": 4.52}, "conductivity_over_the_bulk's_if_all_states_had_one_lifetime": 37.4}, "[1-210]": {"in_quanta_of_2e2_over_h_per_nm_of_width": 4.86, "per_area_of_the_cross_section_per_fOhm_m2": 0.741, "the_bulk's_per_fOhm_m2": 0.0358, "over_the_bulk's": 20.7, "quanta_with_the_chemical_potential_shifted_by_eV": {"-0.2": 6.23, "-0.1": 5.61, "+0.1": 5.1, "+0.2": 5.47}, "conductivity_over_the_bulk's_if_all_states_had_one_lifetime": 23.0}}, "density_of_states_at_the_chemical_potential_per_eV_and_atom_of_the_conductor": 0.393, "the_bulk's_density_of_states": 0.0277, "mean_of_the_two_faces'_work_functions_eV": 5.62, "excess_energy_eV_per_atom": 0.797, "excess_energy_per_nominal_surface_J_m2": 3.01}, "PBEsol": {"lengths_scaled_by": 0.9952, "ballistic_conductance_along": {"[0001]": {"in_quanta_of_2e2_over_h_per_nm_of_width": 4.62, "per_area_of_the_cross_section_per_fOhm_m2": 0.707, "the_bulk's_per_fOhm_m2": 0.032, "over_the_bulk's": 22.1, "quanta_with_the_chemical_potential_shifted_by_eV": {"-0.2": 6.97, "-0.1": 5.35, "+0.1": 4.49, "+0.2": 4.64}, "conductivity_over_the_bulk's_if_all_states_had_one_lifetime": 27.5}, "[1-210]": {"in_quanta_of_2e2_over_h_per_nm_of_width": 5.54, "per_area_of_the_cross_section_per_fOhm_m2": 0.848, "the_bulk's_per_fOhm_m2": 0.0464, "over_the_bulk's": 18.3, "quanta_with_the_chemical_potential_shifted_by_eV": {"-0.2": 6.61, "-0.1": 6.23, "+0.1": 5.28, "+0.2": 5.6}, "conductivity_over_the_bulk's_if_all_states_had_one_lifetime": 19.9}}, "density_of_states_at_the_chemical_potential_per_eV_and_atom_of_the_conductor": 0.44, "the_bulk's_density_of_states": 0.0345, "mean_of_the_two_faces'_work_functions_eV": 5.57, "excess_energy_eV_per_atom": 0.789, "excess_energy_per_nominal_surface_J_m2": 3.01}, "RPBE": {"lengths_scaled_by": 1.0087, "ballistic_conductance_along": {"[0001]": {"in_quanta_of_2e2_over_h_per_nm_of_width": 4.46, "per_area_of_the_cross_section_per_fOhm_m2": 0.673, "the_bulk's_per_fOhm_m2": 0.028, "over_the_bulk's": 24.1, "quanta_with_the_chemical_potential_shifted_by_eV": {"-0.2": 6.86, "-0.1": 5.32, "+0.1": 4.39, "+0.2": 4.57}, "conductivity_over_the_bulk's_if_all_states_had_one_lifetime": 30.4}, "[1-210]": {"in_quanta_of_2e2_over_h_per_nm_of_width": 5.36, "per_area_of_the_cross_section_per_fOhm_m2": 0.809, "the_bulk's_per_fOhm_m2": 0.0413, "over_the_bulk's": 19.6, "quanta_with_the_chemical_potential_shifted_by_eV": {"-0.2": 6.41, "-0.1": 6.11, "+0.1": 5.18, "+0.2": 5.54}, "conductivity_over_the_bulk's_if_all_states_had_one_lifetime": 21.6}}, "density_of_states_at_the_chemical_potential_per_eV_and_atom_of_the_conductor": 0.465, "the_bulk's_density_of_states": 0.034, "mean_of_the_two_faces'_work_functions_eV": 5.34, "excess_energy_eV_per_atom": 0.668, "excess_energy_per_nominal_surface_J_m2": 2.48}, "PBEsol+SOC": {"lengths_scaled_by": 0.9952, "ballistic_conductance_along": {"[0001]": {"in_quanta_of_2e2_over_h_per_nm_of_width": 4.28, "per_area_of_the_cross_section_per_fOhm_m2": 0.655, "the_bulk's_per_fOhm_m2": 0.0149, "over_the_bulk's": 44.0, "quanta_with_the_chemical_potential_shifted_by_eV": {"-0.2": 6.67, "-0.1": 5.4, "+0.1": 4.22, "+0.2": 4.45}, "conductivity_over_the_bulk's_if_all_states_had_one_lifetime": 43.9}, "[1-210]": {"in_quanta_of_2e2_over_h_per_nm_of_width": 5.34, "per_area_of_the_cross_section_per_fOhm_m2": 0.816, "the_bulk's_per_fOhm_m2": 0.019, "over_the_bulk's": 43.0, "quanta_with_the_chemical_potential_shifted_by_eV": {"-0.2": 6.46, "-0.1": 6.34, "+0.1": 5.06, "+0.2": 5.4}, "conductivity_over_the_bulk's_if_all_states_had_one_lifetime": 50.4}}, "density_of_states_at_the_chemical_potential_per_eV_and_atom_of_the_conductor": 0.442, "the_bulk's_density_of_states": 0.0251}}, "agreement_on_the_conductance_per_area": {"[0001]": {"range_across_methods_as_percent_of_their_mean": 8, "it_is": "above the bulk's in every method"}, "[1-210]": {"range_across_methods_as_percent_of_their_mean": 13, "it_is": "above the bulk's in every method"}}, "structure_in_r²SCAN": {"repeat_A": [[2.8862, 0.0, 0.0], [0.0, 2.9372, 0.0]], "currents'_directions": {"[0001]": [1.0, 0.0, 0.0], "[1-210]": [0.0, -1.0, 0.0]}, "atoms_A": [["N", 1.443, 0.0, 7.653], ["Ta", 0.0, 1.469, 8.275], ["N", 1.443, 1.469, 10.003], ["Ta", 0.0, 0.0, 10.869]]}, "notes_on_the_results": {"doubts": ["A start with moments didn't settle or gave no result, so a lower magnetic state may be missed."]}, "run_times": ["r²SCAN relaxation of a bulk crystal, in VASP, 2 runs (2 atoms): 12 to 44 s each on 16 vCPUs (AMD EPYC, Intel Xeon).", "r²SCAN bands of a bulk crystal, in VASP (2 atoms): 494 s on 16 vCPUs (AMD EPYC).", "PBEsol relaxation of a bulk crystal, in VASP, 2 runs (2 atoms): 13 to 15 s each on 16 vCPUs (Intel Xeon).", "PBEsol bands of a bulk crystal, in VASP (2 atoms): 133 s on 16 vCPUs (Intel Xeon).", "RPBE relaxation of a bulk crystal, in VASP, 2 runs (2 atoms): 20 to 30 s each on 16 vCPUs (AMD EPYC).", "RPBE bands of a bulk crystal, in VASP (2 atoms): 160 s on 16 vCPUs (AMD EPYC).", "PBEsol bands with spin–orbit coupling of a bulk crystal, in VASP (2 atoms): 772 s on 16 vCPUs (AMD EPYC).", "PBEsol relaxation of a film, in VASP, 2 runs (4 atoms): 80 to 87 s each on 16 vCPUs (Intel Xeon).", "r²SCAN relaxation of a film, in VASP (4 atoms): 101 s on 16 vCPUs (AMD EPYC).", "r²SCAN single point of a film, in VASP, 4 runs (4 atoms): 487 to 1,595 s each on 16 vCPUs (AMD EPYC, Intel Xeon).", "r²SCAN bands of a film, in VASP (4 atoms): 723 s on 16 vCPUs (AMD EPYC).", "r²SCAN single point of a bulk crystal, in VASP (2 atoms): 71 s on 16 vCPUs (Intel Xeon).", "PBEsol bands of a film, in VASP (4 atoms): 398 s on 16 vCPUs (AMD EPYC).", "PBEsol single point of a bulk crystal, in VASP (2 atoms): 18 s on 16 vCPUs (Intel Xeon).", "RPBE bands of a film, in VASP (4 atoms): 332 s on 16 vCPUs (AMD EPYC).", "RPBE single point of a bulk crystal, in VASP (2 atoms): 48 s on 16 vCPUs (Intel Xeon).", "PBEsol bands with spin–orbit coupling of a film, in VASP (4 atoms): 2,111 s on 16 vCPUs (AMD EPYC)."]}